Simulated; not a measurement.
{"what": "Modifying a surface, as before an etch: added HF, on hydroxylated MgO(111), with 13.1 bridging OH per nm²", "coverage": "6 HF molecules in the cell, which is 6.6 per nm², or 1/2 for each (1×1) cell of the unreconstructed face", "series": "The coverage changes, through 1, 2, 4, 6 and 8 in the cell.", "method": "Plane-wave PAW DFT in our DFT code, with a smooth cutoff centred on 570 eV, a Γ-centred 2×2 mesh, a dipole correction, and Gaussian smearing of 0.02 eV, extrapolated to zero. Slabs and gases were relaxed in r²SCAN+rVV10. RPBE, rev-vdW-DF2 and HSE06 are single points on the r²SCAN+rVV10 structures and lattice, and of those only rev-vdW-DF2 has dispersion. The cell keeps the untreated lattice, so a modified layer can be strained. Energies have no zero-point, thermal or spin–orbit terms, and none is a barrier. Each slab's energy had a search for lower electronic states, spin-polarised ones included (a lighter one in HSE06). Each gas is the lowest of a few shapes, in each functional's own lowest spin, which needn't be the measured ground state.", "starting_surface": "Mg₃₆H₂₄O₄₈, over 91.5 Å². The slab was cut from the bulk crystal, with 3 layers of Mg, of which the lowest is held. Both its outer planes are of OH.", "search": "Basin hopping with short anneals, on the learned potentials PET-MAD-XS and PET-MAD-S (1.6), which have no spin, tried 17,514 structures, with the added atoms on the surface, in its bonds and beneath it. From the lowest, 200 more were tried on another learned potential. The lowest structures at a lower coverage (repeated at other sites) and with other added elements were also tried here, first on a learned potential. The surface's own atoms could move, but none was added or lost. A structure didn't count if a molecule had come off (but for a hydride that hydrogen bonds hold), if two like added atoms had bonded, if one lay among the held atoms, or if it stood over 6 Å above the starting top. DFT calculated 20 of them and relaxed 15, with PET-MAD-S choosing the optimiser's steps. The lowest in this cell needn't be the real surface's form, nor one that it can reach.", "known_errors": "This surface's values haven't been checked against measurements. On elemental metals, r²SCAN+rVV10 overbound 14 measured adatoms by a mean 12% of their bonds (0.41 eV), and RPBE erred by 5%. Against nine measured enthalpies of reactions among main-group gases, the bare electronic energies were off by a mean 2% (0.16 eV) in r²SCAN+rVV10, 8% in RPBE, 5% in rev-vdW-DF2 and 2% in HSE06. Against four of tungsten's fluorides, which also lack spin–orbit coupling, r²SCAN+rVV10 overbound by a mean 7% (0.9 eV). Removal energies haven't been checked against measurements, and aren't etch rates. They can jump by several eV between coverages, with how well the hole heals. Of about 1,600 whose remaining atoms another calculation also reached, a fifth were over 10% lower with the rest in its lowest known form. RPBE's removal energies can be far below the others'. In one test each on Si, TiN and HfO₂, relaxing the slabs in RPBE at its own volume raised them by 1, 5 and 19% (up to 0.65 eV), which closed under a fifth of that difference. A second search, twice as hard and from another seed, ended over 0.05 eV a cell above or below the first in 3 of 78 plain overlayers, and in 33 of 76 rebuilt layers. Those 33 differed by a median 3% of the mean reaction energy (0.04 eV), and four by over 10%. On the same structures and one k-point, VASP differed from our DFT code by a mean 0.7% in both 173 reaction energies (0.01 eV) and 100 removal energies (0.03 eV). Lower structures can still have been missed. A rebuilt layer's shift of levels depends on the structure that its search ended in, which all the methods share. In 76 such layers a second search moved it by a mean 22% (0.24 eV) in r²SCAN+rVV10, and by up to 2 eV, with a change of sign. It moved 78 plain overlayers' shifts by a mean 4%, and seven of those by 0.05 to 0.5 eV.", "lowest_structure_in_r²SCAN+rVV10": "Back bonds broken in the cell: 18 (18 of them to the starting surface's bridging OH, NHₓ or F). Added atoms that lie beneath a neighbour, other than H on N, O or a halogen: 0. Still whole: 0 of the 6 HF. Formed, and still on the surface: 6 H₂O.", "reaction_energies_eV (negative is downhill)": [{"reaction": "HF(g) → HF(surface, split or whole)", "mean_from_the_starting_surface": {"r²SCAN+rVV10": -1.49, "RPBE": -1.26, "rev-vdW-DF2": -1.43, "HSE06": -1.37}, "methods_on_its_sign": "they agree", "mean_from_4_to_6_in_the_cell": {"r²SCAN+rVV10": -1.36, "RPBE": -1.2, "rev-vdW-DF2": -1.33, "HSE06": -1.28}}], "taking_off_an_atom": {"about": "The energy to take one atom of the surface into the gas, alone or with ligands from within 5 Å. PET-MAD-S ranked up to 12 unlike atoms that have enough within that reach, mostly with only their own and the nearest others, and DFT relaxed what the easiest of those left behind. That had no further search, so each value is an upper bound on its reaction's energy in this cell. A lone atom was taken from a modified site. Bonds and moves are net changes, since a like atom can drop into the hole. Only these products were tried.", "from_this_surface": [{"leaves_as": "MgF₂(g)", "its_unpaired_electrons_in_r²SCAN+rVV10": 0, "energy_eV": {"r²SCAN+rVV10": 5.84, "RPBE": 4.6, "rev-vdW-DF2": 5.31, "HSE06": 5.48}, "methods_on_the_sign": "they agree", "bonds_cut": {"Mg–O": 4, "Mg–F": 4}, "net_bonds_gained_by_the_rest": {"Mg–O": 4}, "its_ligands": "It had 2 of its 2 ligands already.", "atoms_tried": 9, "largest_move_of_the_rest_Å": 3.37}, {"leaves_as": "H₂O(g)", "its_unpaired_electrons_in_r²SCAN+rVV10": 0, "energy_eV": {"r²SCAN+rVV10": 0.75, "RPBE": 0.37, "rev-vdW-DF2": 0.72, "HSE06": 0.61}, "methods_on_the_sign": "they agree", "its_ligands": "It had 2 of its 2 ligands already.", "atoms_tried": 11, "largest_move_of_the_rest_Å": 1.3}]}, "the_modified_layer": {"about": "All in r²SCAN+rVV10, as means over each group. For the surface's own atoms, two numbers are the values before and after the modification. Bonds are judged by distance. A back bond joins two of the starting surface's atoms, other than H and terminal groups, and counts as broken once it's 25% longer or another atom has gone into it. ICOHP (more negative for a stronger covalent bond, and not a bond energy) and the bond order ICOBI come from our DFT code's own, still provisional projection, and compare only between bonds of the same elements. Bader's charges are left out where their basins are in doubt. Löwdin's depend on the projection, and show only trends. An H on an anion can lie near enough to Mg to count as bonded to it, here and in the removals, which is only a contact.", "added_atoms": [{"atoms": "6 F, bonded to 3 Mg", "height_over_those_Å": 1.01, "Bader_charge_e": -0.91, "Löwdin_charge_e": -0.76, "F–Mg": {"length_Å": 1.994, "range_Å": [1.97, 2.02], "ICOHP_eV": -1.25, "ICOBI": 0.1}}, {"atoms": "6 H, bonded to 1 O", "height_over_those_Å": 0.18, "Bader_charge_e": 0.63, "Löwdin_charge_e": 0.41, "H–O": {"length_Å": 0.98, "ICOHP_eV": -9.21, "ICOBI": 0.74}}], "lowest_and_highest_added_atom_over_the_starting_top_Å": [-1.02, 2.0], "mean_distance_to_the_nearest_like_added_atom_Å": {"H": 2.34, "F": 2.94}, "the_surface's_atoms": [{"atoms": "6 Mg, bonded to 1 F of the added atoms", "rise_Å": 0.01, "Bader_charge_e": [1.75, 1.75], "change_of_Löwdin_charge_e": 0.01, "back_bonds_an_atom": {"before": 6.0, "kept": 5.0, "broken": 1.0}, "kept_back_bonds": {"to": "O", "length_Å": [2.068, 2.069], "ICOHP_eV": [-1.42, -1.42], "ICOBI": [0.136, 0.14]}}, {"atoms": "6 Mg, bonded to 2 F of the added atoms", "rise_Å": -0.02, "Bader_charge_e": [1.75, 1.76], "change_of_Löwdin_charge_e": 0.02, "back_bonds_an_atom": {"before": 6.0, "kept": 4.0, "broken": 2.0}, "kept_back_bonds": {"to": "O", "length_Å": [2.081, 2.067], "ICOHP_eV": [-1.39, -1.41], "ICOBI": [0.135, 0.142]}}, {"atoms": "6 lifted O, bonded to 1 H of the added atoms", "rise_Å": 2.65, "Bader_charge_e": [-1.43, -1.24], "change_of_Löwdin_charge_e": 0.36, "back_bonds_an_atom": {"before": 3.0, "kept": 0.0, "broken": 3.0}}], "broken_back_bonds_in_the_cell": 18, "held_by_hydrogen_bonds_alone": {"H₂O": 6}}, "levels_eV": {"about": "The edges are the highest filled and lowest empty levels on the mesh, from the vacuum over the top face. The whole slab's are often states of its untreated back, so the upper half's take only levels with a third or more of their weight above about the starting slab's middle, and can jump by 1 eV or more as a level crosses that share. They are a thin slab's, which may be surface states, and aren't the bulk's ionisation energy or electron affinity.", "edges": {"r²SCAN+rVV10": {"before": {"whole_slab": [-3.83, -0.58], "upper_half": [-3.83, -0.58]}, "after": {"whole_slab": [-5.95, -2.65], "upper_half": [-5.95, -0.97]}}, "HSE06": {"before": {"whole_slab": [-4.51, -0.66], "upper_half": [-4.51, -0.66]}, "after": {"whole_slab": [-6.73, -2.84], "upper_half": [-6.73, -1.01]}}}, "rise_of_the_vacuum_level_over_the_held_atoms'_potential": {"r²SCAN+rVV10": 2.1, "RPBE": 2.01, "rev-vdW-DF2": 2.01, "HSE06": 2.2}}, "other_structures": {"others_that_r²SCAN+rVV10_relaxed_to_within_0.01_to_0.2_eV_a_cell": 7, "some_with_other_sites_or_bonds (which needn't be the next lowest)": [{"r²SCAN+rVV10_energy_above_this_one_eV_a_cell": 4.28, "added_atoms": "4 F bonded to 1 H; 4 H bonded to 1 F; 2 F held by hydrogen bonds alone; 2 H bonded to 1 O. Broken bonds of the surface's own: 0."}]}, "structure": {"about": "Relaxed in r²SCAN+rVV10, in Cartesian Å, and without its 60 deepest atoms.", "cell": [[10.276, 0.0, 0.0], [-5.138, 8.899, 0.0], [0.0, 0.0, 28.0]], "added": ["H 3.26 7.83 12.90", "H 7.19 0.92 12.83", "H 4.65 0.59 12.79", "H 1.72 6.22 12.76", "H -3.18 8.87 12.69", "H -0.37 7.25 12.64", "F -4.25 7.43 9.91", "F 0.82 7.41 9.88", "F -1.71 8.89 9.88", "F 8.54 2.98 9.88", "F 6.00 4.44 9.87", "F 3.44 2.95 9.87"], "others": ["H 2.91 5.49 13.47", "H 6.56 2.33 12.95", "H 4.41 8.88 12.84", "O 2.71 6.14 12.79", "O 3.44 8.78 12.78", "O 6.34 1.42 12.74", "O -1.23 8.89 12.57", "O -4.10 8.80 12.36", "O 0.11 6.47 12.31", "H -4.07 8.17 11.63", "H 3.81 0.08 11.60", "H 0.36 6.75 11.41", "H 3.40 8.89 10.90", "H 3.35 5.91 10.90", "H 0.83 4.43 10.89", "H 6.06 1.49 10.88", "H -1.64 5.91 10.88", "H 0.90 1.31 10.88", "O 3.44 5.92 9.94", "O 0.85 4.47 9.94", "O 8.56 0.00 9.93", "O 0.89 1.46 9.92", "O -1.73 5.96 9.92", "O 5.96 1.48 9.92", "Mg -0.85 1.48 8.91", "Mg 1.71 2.97 8.91", "Mg 4.27 7.42 8.90", "Mg 4.28 4.45 8.89", "Mg -0.86 4.45 8.89", "Mg 6.86 0.02 8.89", "Mg 6.84 2.95 8.88", "Mg 6.85 5.92 8.88", "Mg 1.73 5.92 8.87", "Mg 4.29 1.49 8.86", "Mg 1.70 0.01 8.83", "Mg -0.87 7.40 8.83", "O 5.14 5.94 7.68", "O 0.00 2.96 7.67", "O 7.70 4.45 7.66", "O -0.01 8.89 7.66", "O 2.56 7.41 7.66", "O -2.57 7.42 7.66", "O 2.57 4.44 7.66", "O 2.58 1.48 7.66", "O 5.14 2.97 7.66", "O 5.14 8.89 7.66", "O 0.00 5.93 7.65", "O 7.71 1.48 7.65"]}, "run_times": ["r²SCAN+rVV10 relaxation of the starting surface in our DFT code, with other functionals' single points (108 atoms): 1,101 s on 16 vCPUs (Intel Xeon).", "r²SCAN+rVV10 relaxations of a gas in our DFT code, with other functionals' single points, 3 runs (2 to 3 atoms): 746 to 1,851 s each on 8 vCPUs (AMD EPYC, Intel Xeon).", "relaxations with the treatment undone, on the learned potential PET-MAD-S (1.6): 78 s on 16 vCPUs (Intel Xeon).", "HSE06 single points in our DFT code, from r²SCAN+rVV10's states (108 atoms): 706 s on 32 vCPUs (AMD EPYC 9755).", "basin hopping on the learned potentials PET-MAD-XS and PET-MAD-S (1.6), 2 runs (120 atoms): 2,958 to 3,703 s each on 16 vCPUs (AMD EPYC).", "random changes to structures, with no calculation: 9 s on 4 vCPUs (AMD EPYC).", "relaxations with a learned potential, and not DFT, 4 runs (120 atoms): 2 to 39 s each on one shared H100.", "r²SCAN+rVV10 relaxations of a coverage's candidates in our DFT code, with other functionals' single points (120 atoms): 1,596 s on 16 vCPUs (AMD EPYC).", "r²SCAN+rVV10 relaxations of the surfaces that products leave behind, in our DFT code, with other functionals' single points (117 atoms): 2,196 s on 16 vCPUs (Intel Xeon).", "HSE06 single points in our DFT code, from r²SCAN+rVV10's states (120 atoms): 57 s on one H100."]}